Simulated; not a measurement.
{"formula": "Ba7B4S13", "space_group": "C2/c", "property": "spin–orbit splittings at the band edges", "method": {"name": "r²SCAN with spin–orbit coupling", "program": "dft", "known_error": "In our tests on 11 semiconductors with no atom heavier than tellurium, r²SCAN's split-off energies were typically 5% under the measured ones (in Carrier and Wei, arXiv:cond-mat/0403409), while its gaps are usually too narrow, and its spin splittings have had only one test against measurement (Sakano et al., arXiv:1205.3005)."}, "notes": ["The bands, and so the gap, were made self-consistent with spin–orbit coupling, with no atom moved.", "The crystal has an inversion, which with time reversal keeps every level twofold, so no band's spins are split.", "Coordinates of k are in the reciprocal axes of the conventional cell.", "The remaining notes are on the crystal's structure and ground state.", "The gap in r²SCAN+rVV10 is typically 20 to 30% too narrow, by our tests."], "values": {"r²SCAN_gap_without_the_coupling_eV": 2.75, "r²SCAN_gap_with_the_coupling_eV": 2.75, "valence_top_at": "near k = (0.21, 0.04, −0.04)", "conduction_bottom_at": "near k = (0, 0.67, 0)", "valence_spin_splitting_meV": 0, "valence_spin_splitting_coefficient_α_eV_Å": 0, "conduction_spin_splitting_meV": 0, "conduction_spin_splitting_coefficient_α_eV_Å": 0}, "structure": {"cell": {"a": 10.143, "b": 23.911, "c": 10.147, "beta": 90.16}, "sites": [["Ba", "4e", 0, 0.0021, 0.25], ["Ba", "4e", 0, 0.5095, 0.25], ["Ba", "4e", 0, 0.832, 0.25], ["Ba", "8f", 0.1058, 0.3278, 0.0304], ["Ba", "8f", 0.2201, 0.1749, 0.356], ["B", "8f", 0.0992, 0.1167, 0.0676], ["B", "8f", 0.1801, 0.3881, 0.3498], ["S", "4e", 0, 0.7044, 0.25], ["S", "8f", 0.0448, 0.0818, 0.4986], ["S", "8f", 0.0979, 0.1941, 0.0614], ["S", "8f", 0.101, 0.4245, 0.4854], ["S", "8f", 0.1874, 0.3104, 0.347], ["S", "8f", 0.2345, 0.08, 0.1472], ["S", "8f", 0.2426, 0.4234, 0.2053]], "relaxed_in": "r²SCAN+rVV10", "starting_structure": "a measured one from the Crystallography Open Database"}, "ground_state": {"method": "r²SCAN+rVV10", "program": "dft", "energy_above_hull_meV_per_atom": 0, "magnetic_order": "none"}, "notes_on_the_results": {"notes": ["Without the coupling, neither edge is a threefold level that lies clear of the other bands, so no split-off energy is given."]}, "run_times": {"this_property": ["r²SCAN single point, 2 runs (48 atoms): 13 s (12 k-points) and 22 s (36 k-points) on 16 vCPUs (AMD EPYC).", "r²SCAN single point with band energies, 3 runs (48 atoms, 12 k-points): from 20 s (bands at 12 k-points) to 39 s (bands at 35 k-points) on 16 vCPUs (AMD EPYC), summing to 87 s.", "r²SCAN+SOC single point with band energies (48 atoms, 12 k-points, with a search for the band edges over many further k-points): 52 s on 16 vCPUs (AMD EPYC).", "Together these used 46 vCPU-minutes."]}}